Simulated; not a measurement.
{"material": "amorphous SiO₂/largely crystalline HfO₂ with an oxide layer of 50% Pr and 50% Zr", "family": "dipole layers between amorphous silica and largely crystalline hafnia", "design": {"dopant": "Zr", "codopant": "Pr", "share": 50}, "added_cations_1e14_per_cm2": {"Pr": 3.63, "Zr": 3.63}, "method": "Learned potentials made this structure. NEP89 quenched the two films, and PET-MAD relaxed them, and then, with every mass set to 25 u, melted the middle of the stack at 5000 K, held it at 3200 K for 4.5 ps, cooled it to 1400 K in 9 ps and then to 100 K, and relaxed it. r²SCAN in our DFT code at 500 eV (PAW, Γ point, dipole correction) then relaxed it for up to 12 steps, towards 0.12 eV/Å. Atoms tagged 0 stayed where the potentials put them, and those tagged 2 moved as one body. The undoped stacks' and crystalline oxides' values were calculated beforehand in our DFT code, with the same PAW files. A threshold shift is the vacuum step of a blank, which is the same stack with a layer of HfO₂, less this stack's. The learned potential is poor for open 4f shells, so it melted La in place of Pr, and only the DFT relaxation tells the two apart. There Pr is trivalent, with its 4f electrons held in the core, so their levels are left out of the gap.", "check_against_measurements": "This method missed its check: for six elements, differences between mean shifts were 0.32 V off, where 0.25 was allowed and predicting no change gives 0.44. That supports a large change's direction, and not its size. The other quantities are unchecked. No measured shift was compared for Pr. No measured shift was compared for Zr.", "limits": "There is no silicon channel, gate metal or fixed charge, and the layer was put at the interface by hand. The potentials have no explicit long-range electrostatics. PET-MAD's energies favour large dipoles more than r²SCAN's do, so it probably exaggerates differences between layers. The slab's free faces can set its gap. The melt's height is fixed by an assumed volume for each oxide, which the added thickness mostly repeats.", "note": "This is one small glass. Its step scatters from glass to glass by 0.6 to 1.2 V, depending on the layer, so only the mean of many is a prediction. A state's shares are as our DFT code divides it among the atoms, and another division would give other shares.", "caution": "Some of these results are doubtful; see the notes after them.", "zero_of_the_shifts": "The blank only adds HfO₂ to HfO₂, which should shift nothing, yet its vacuum step lies 0.26 ± 0.05 V from that of the stack with no layer, for an unknown cause. So the zero of these shifts is unsure by about that much, and those from the blank were mostly more negative than the measured ones.", "threshold_shift_of_all_cells_V": {"mean": -0.477, "standard_error": 0.066, "cells": 127, "mean_from_the_stack_with_no_layer": -0.214}, "r2SCAN": {"vacuum_step_hafnia_less_silica_eV": -1.15, "slab_gap_eV": 4.273, "highest_filled_state_shares": {"Si": 0.0, "O": 0.95, "Hf": 0.04, "Pr": 0.01, "Zr": 0.0}, "lowest_empty_state_shares": {"Si": 0.0, "O": 0.39, "Hf": 0.15, "Pr": 0.04, "Zr": 0.42}, "threshold_shift_V": -0.378, "largest_force_left_eV_per_angstrom": 0.062, "dopants": {"Pr": {"effective_coordination_number": 4.94, "oxygen_bond_angstrom": 2.401, "share_of_its_oxygens_on_Si": 0.57, "share_of_its_oxygens_on_Hf": 0.43}, "Zr": {"effective_coordination_number": 5.07, "oxygen_bond_angstrom": 2.076, "share_of_its_oxygens_on_Si": 0.24, "share_of_its_oxygens_on_Hf": 0.65}}, "Si_O_Si_bridges": 41, "oxygens_on_one_Si": 14, "O_O_bonds": 0}, "structure_from_the_learned_potentials": {"cell_angstrom": [10.5, 10.5, 29.0], "elements": "Si O O O O O O O O O Si O Si O O Si Si Si O O O O Si O O O O O Si O O Si O O O Si Si O O O O O O O O Si O Si O O Si Si Si O Si Si Si Si O O Si O O Si O O O Si O O Si O O O Hf Hf Hf O O Hf Hf O O O O Hf O O O Hf O O Hf O O O Hf O O Hf Hf Hf O Hf O O O O Hf O Hf O O O Hf Hf O O O O Hf O Hf O Hf O O O O Hf O O O O O O O Hf O O O O Hf Hf O O O O Pr O O Pr O O O Zr O O O O Zr Zr Pr Zr Pr O", "tags": "1011111110001011000010010010010011111100010010001011111110001100110001112112111111112222111212121212212112212222211121222121221212221121112112221111111111111111111111", "positions_angstrom": [[7.236, 5.249, 14.122], [1.604, 3.578, 8.619], [9.067, 1.526, 9.664], [10.131, 3.696, 10.501], [8.237, 6.491, 9.826], [8.095, 9.607, 9.739], [7.778, 10.373, 12.286], [5.75, 4.608, 10.358], [5.639, 9.415, 10.744], [5.848, 6.997, 8.982], [1.526, 3.075, 7.086], [8.261, 9.441, 5.355], [9.305, 2.388, 11.021], [1.726, 1.472, 7.021], [9.8, 6.886, 11.794], [0.633, 6.979, 10.884], [8.939, 3.014, 6.001], [4.393, 4.19, 7.028], [9.164, 0.213, 7.478], [5.529, 4.785, 5.97], [3.165, 9.316, 10.077], [5.599, 0.946, 6.184], [9.341, 0.075, 5.861], [7.402, 10.044, 14.936], [7.541, 5.536, 7.54], [2.897, 3.779, 6.423], [2.41, 2.324, 14.778], [0.413, 10.182, 5.599], [8.28, 0.438, 8.799], [4.822, 2.407, 16.47], [4.138, 5.215, 8.261], [7.196, 8.347, 5.987], [0.748, 5.833, 9.738], [7.646, 5.568, 12.532], [1.161, 0.348, 10.235], [3.152, 1.046, 14.017], [1.657, 9.496, 9.478], [6.692, 6.704, 14.717], [1.435, 9.415, 7.839], [3.192, 10.084, 5.951], [8.231, 4.339, 5.298], [2.391, 0.822, 12.587], [5.116, 2.912, 7.724], [6.744, 0.899, 8.514], [7.361, 7.939, 11.774], [7.1, 5.345, 5.98], [7.702, 2.66, 7.025], [7.386, 6.855, 8.483], [0.729, 8.317, 10.041], [7.171, 6.848, 5.3], [1.022, 4.253, 9.947], [4.962, 5.723, 9.549], [0.951, 0.466, 11.864], [7.91, 2.748, 11.686], [4.498, 10.253, 9.824], [8.268, 6.611, 11.445], [7.24, 9.459, 11.104], [1.708, 10.411, 6.582], [7.702, 8.119, 7.517], [9.097, 1.572, 5.21], [8.704, 3.362, 15.999], [2.244, 4.171, 11.056], [4.488, 10.1, 8.18], [6.295, 1.896, 7.322], [1.796, 6.684, 11.982], [0.277, 9.646, 12.499], [5.653, 8.899, 6.005], [4.717, 10.113, 6.57], [10.487, 3.394, 6.512], [4.582, 1.231, 10.398], [2.881, 5.509, 11.706], [3.89, 6.335, 10.657], [4.613, 6.151, 23.79], [1.099, 6.088, 20.262], [4.924, 6.078, 18.282], [6.052, 9.654, 22.264], [1.082, 1.034, 15.895], [1.404, 1.592, 17.89], [10.075, 0.539, 14.796], [7.786, 0.921, 19.626], [2.127, 7.741, 19.69], [6.475, 0.922, 18.007], [3.489, 2.791, 19.941], [6.296, 6.179, 20.136], [2.171, 6.153, 23.739], [0.801, 2.653, 22.258], [9.864, 9.653, 23.79], [4.937, 0.904, 21.972], [3.514, 6.205, 19.69], [4.946, 2.66, 18.498], [5.421, 9.601, 16.344], [10.186, 7.903, 21.976], [9.17, 9.733, 13.734], [4.938, 7.902, 21.977], [8.689, 8.336, 17.537], [10.187, 4.404, 21.974], [10.228, 9.525, 18.305], [2.171, 2.654, 23.732], [9.024, 8.072, 14.864], [8.717, 4.402, 23.367], [6.054, 2.653, 22.268], [7.619, 4.47, 19.593], [9.864, 6.152, 23.79], [7.684, 7.794, 19.592], [0.645, 7.7, 18.409], [4.937, 4.402, 21.976], [2.213, 0.901, 21.776], [8.735, 6.119, 19.275], [0.802, 6.154, 22.264], [2.171, 9.657, 23.737], [3.465, 4.401, 23.364], [7.422, 2.656, 23.746], [7.465, 4.398, 21.783], [0.877, 4.504, 18.148], [2.292, 4.488, 19.599], [10.258, 2.811, 18.363], [7.465, 0.908, 21.783], [0.962, 2.708, 20.128], [7.464, 7.903, 21.782], [4.612, 9.652, 23.788], [3.465, 0.901, 23.362], [8.792, 2.773, 19.82], [6.051, 6.152, 22.266], [6.292, 2.575, 20.091], [3.466, 7.901, 23.365], [7.422, 9.656, 23.737], [10.362, 1.665, 12.035], [2.215, 4.404, 21.778], [1.256, 9.758, 19.942], [8.716, 7.902, 23.366], [9.865, 2.652, 23.787], [10.186, 0.902, 21.972], [8.796, 9.536, 19.877], [3.748, 5.238, 13.02], [4.612, 2.65, 23.79], [6.14, 4.43, 18.206], [1.006, 9.684, 16.775], [2.283, 1.144, 19.675], [7.422, 6.154, 23.739], [6.25, 9.622, 20.063], [6.284, 7.735, 18.027], [2.214, 7.902, 21.782], [0.802, 9.653, 22.262], [8.717, 0.902, 23.367], [1.609, 6.812, 15.803], [7.614, 2.27, 15.621], [6.006, 4.224, 14.117], [8.658, 4.003, 17.538], [5.032, 7.374, 12.769], [8.532, 4.705, 15.019], [4.775, 1.254, 13.919], [5.699, 2.782, 11.731], [10.248, 2.817, 16.15], [2.7, 10.4, 15.099], [3.481, 8.433, 18.232], [6.057, 1.027, 15.652], [3.842, 8.164, 14.242], [4.264, 6.51, 16.455], [3.666, 4.318, 17.953], [3.942, 0.696, 18.68], [7.316, 8.319, 15.931], [2.906, 8.208, 15.981], [3.854, 4.34, 15.388], [5.16, 9.643, 18.335], [10.225, 6.236, 16.928], [9.342, 0.894, 18.193]]}, "structure_after_r2SCAN": {"cell_angstrom": [10.5, 10.5, 29.0], "elements": "Si O O O O O O O O O Si O Si O O Si Si Si O O O O Si O O O O O Si O O Si O O O Si Si O O O O O O O O Si O Si O O Si Si Si O Si Si Si Si O O Si O O Si O O O Si O O Si O O O Hf Hf Hf O O Hf Hf O O O O Hf O O O Hf O O Hf O O O Hf O O Hf Hf Hf O Hf O O O O Hf O Hf O O O Hf Hf O O O O Hf O Hf O Hf O O O O Hf O O O O O O O Hf O O O O Hf Hf O O O O Pr O O Pr O O O Zr O O O O Zr Zr Pr Zr Pr O", "tags": "1011111110001011000010010010010011111100010010001011111110001100110001112112111111112222111212121212212112212222211121222121221212221121112112221111111111111111111111", "positions_angstrom": [[7.002, 5.495, 13.954], [1.604, 3.578, 8.619], [9.017, 1.565, 9.648], [10.054, 3.799, 10.37], [8.252, 6.552, 9.803], [8.094, 9.601, 9.71], [7.643, 10.547, 12.165], [5.667, 4.658, 10.388], [5.582, 9.431, 10.686], [5.848, 6.997, 8.982], [1.526, 3.075, 7.086], [8.261, 9.441, 5.355], [9.255, 2.504, 10.951], [1.726, 1.472, 7.021], [9.752, 6.91, 11.782], [0.549, 7.046, 10.823], [8.939, 3.014, 6.001], [4.393, 4.19, 7.028], [9.164, 0.213, 7.478], [5.529, 4.785, 5.97], [3.101, 9.389, 10.09], [5.599, 0.946, 6.184], [9.341, 0.075, 5.861], [7.246, 10.323, 14.789], [7.541, 5.536, 7.54], [2.897, 3.779, 6.423], [2.265, 2.654, 14.489], [0.413, 10.182, 5.599], [8.28, 0.438, 8.799], [4.607, 2.71, 16.237], [4.138, 5.215, 8.261], [7.196, 8.347, 5.987], [0.719, 5.914, 9.662], [7.491, 5.664, 12.393], [1.084, 0.423, 10.145], [3.025, 1.323, 13.856], [1.595, 9.544, 9.467], [6.424, 6.972, 14.434], [1.435, 9.415, 7.839], [3.192, 10.084, 5.951], [8.231, 4.339, 5.298], [2.313, 0.936, 12.448], [5.116, 2.912, 7.724], [6.744, 0.899, 8.514], [7.342, 8.053, 11.74], [7.1, 5.345, 5.98], [7.702, 2.66, 7.025], [7.386, 6.855, 8.483], [0.614, 8.404, 10.015], [7.171, 6.848, 5.3], [0.977, 4.33, 9.89], [4.929, 5.757, 9.537], [0.867, 0.578, 11.767], [7.897, 2.875, 11.663], [4.44, 10.312, 9.804], [8.217, 6.706, 11.409], [7.185, 9.536, 11.036], [1.708, 10.411, 6.582], [7.702, 8.119, 7.517], [9.097, 1.572, 5.21], [8.506, 3.705, 15.774], [2.164, 4.282, 11.041], [4.488, 10.1, 8.18], [6.295, 1.896, 7.322], [1.738, 6.817, 11.895], [0.152, 9.788, 12.424], [5.653, 8.899, 6.005], [4.717, 10.113, 6.57], [10.487, 3.394, 6.512], [4.573, 1.279, 10.374], [2.811, 5.644, 11.619], [3.814, 6.44, 10.548], [4.342, 6.549, 23.497], [0.835, 6.481, 19.973], [4.67, 6.447, 18.014], [5.781, 10.052, 21.97], [0.876, 1.427, 15.658], [1.205, 2.028, 17.617], [9.868, 0.865, 14.583], [7.559, 1.316, 19.351], [1.851, 8.132, 19.392], [6.263, 1.247, 17.725], [3.224, 3.184, 19.668], [6.022, 6.565, 19.843], [1.901, 6.551, 23.446], [0.531, 3.051, 21.965], [9.593, 10.05, 23.497], [4.666, 1.302, 21.679], [3.239, 6.595, 19.391], [4.682, 3.042, 18.245], [5.181, 9.918, 16.086], [9.915, 8.301, 21.682], [9.029, 9.95, 13.632], [4.668, 8.3, 21.684], [8.408, 8.692, 17.316], [9.917, 4.802, 21.681], [9.957, 9.893, 18.047], [1.901, 3.051, 23.438], [8.799, 8.28, 14.752], [8.447, 4.799, 23.074], [5.784, 3.05, 21.975], [7.37, 4.849, 19.304], [9.593, 6.55, 23.497], [7.429, 8.174, 19.318], [0.374, 8.082, 18.123], [4.667, 4.799, 21.683], [1.942, 1.298, 21.483], [8.468, 6.496, 19.009], [0.532, 6.552, 21.971], [1.901, 10.054, 23.444], [3.194, 4.798, 23.071], [7.152, 3.053, 23.453], [7.195, 4.796, 21.49], [0.62, 4.915, 17.857], [2.024, 4.89, 19.306], [10.031, 3.211, 18.115], [7.194, 1.306, 21.49], [0.708, 3.1, 19.85], [7.194, 8.3, 21.489], [4.342, 10.05, 23.494], [3.195, 1.299, 23.069], [8.547, 3.165, 19.576], [5.781, 6.549, 21.973], [6.042, 2.961, 19.795], [3.196, 8.299, 23.072], [7.151, 10.054, 23.444], [10.343, 1.82, 11.943], [1.944, 4.802, 21.484], [0.988, 10.15, 19.662], [8.446, 8.3, 23.073], [9.595, 3.049, 23.494], [9.915, 1.3, 21.679], [8.525, 9.934, 19.622], [3.691, 5.49, 12.931], [4.342, 3.048, 23.497], [5.894, 4.81, 17.903], [0.722, 10.12, 16.547], [2.035, 1.532, 19.392], [7.152, 6.552, 23.446], [5.972, 9.977, 19.79], [6.028, 8.095, 17.747], [1.944, 8.3, 21.488], [0.532, 10.051, 21.969], [8.447, 1.3, 23.073], [1.364, 7.248, 15.508], [7.454, 2.586, 15.386], [5.84, 4.402, 14.008], [8.409, 4.34, 17.302], [4.881, 7.642, 12.512], [8.328, 5.074, 14.853], [4.646, 1.532, 13.732], [5.692, 2.832, 11.725], [10.048, 3.19, 15.894], [2.564, 10.764, 15.011], [3.232, 8.808, 17.96], [5.913, 1.343, 15.486], [3.644, 8.575, 13.937], [4.058, 6.868, 16.172], [3.424, 4.689, 17.682], [3.716, 1.07, 18.462], [7.017, 8.595, 15.731], [2.743, 8.565, 15.668], [3.695, 4.619, 15.176], [4.898, 10.006, 18.071], [9.965, 6.657, 16.585], [9.123, 1.295, 17.953]]}, "notes_on_the_results": {"known_limit": "Where our DFT code holds a lanthanide's 4f shell in the core, it uses pslibrary's PAW files with an added f projector. That projector was set by agreement with VASP, so a repeat in VASP isn't wholly independent. "}, "run_times": ["melt and quench of 2 cells with the learned potential PET-MAD, 64 runs (166 atoms): 2,256 to 5,454 s each on 4 vCPUs (AMD EPYC, Intel Xeon).", "r²SCAN relaxation in our DFT code, 128 runs (166 atoms): 138 to 1,035 s each on 16 vCPUs (AMD EPYC, Intel Xeon).", "HSE06 single point in our DFT code, 4 runs (166 atoms): 427 to 1,024 s each on 16 vCPUs (AMD EPYC, Intel Xeon)."]}